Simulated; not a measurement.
{"formula": "RbCeCdS3", "space_group": "Cmcm", "property": "relaxed structure and formation energy", "method": {"name": "r²SCAN+rVV10", "program": "dft", "known_error": "On compounds with a large volume per atom in our tests, it missed measured formation enthalpies by 0.06 eV per atom and volumes by 1.7% on average. Its competing phases and elements may have used any of our builds. Put on one zero, their energies agreed within 0.13 meV per atom in nine of ten, but about one magnetic run in fifty ended in another state."}, "notes": ["A learned potential took the relaxation's first steps, and DFT finished it. No distortion of lower symmetry was looked for, except any that an order of spins or orbitals brings, so the crystal may be unstable against one.", "The hull is built from a list of measured and predicted phases of these elements, in the same method. Most of those were relaxed by a learned potential and then loosely by DFT, which in a few left the potential's cell as it was.", "A label such as S1 counts that element's sites, in the structure's order.", "The formation energy is relative to bcc Rb, fcc Ce, hcp Cd and orthorhombic S₈.", "Our list of phases has no other structure of this formula, so none was compared.", "r²SCAN leaves the 4f electron of trivalent Ce at the Fermi level, which can make an insulator a metal. A partly filled 4f shell has several states in r²SCAN, and a calculation can end in one that is up to 0.1 eV per atom above the lowest.", "Its gap is called direct or indirect in the zone of the magnetic cell, which is twice as large as the crystal's primitive cell and folds its bands.", "r²SCAN+rVV10 can choose the wrong magnetic order, or give one to a crystal that really has none.", "The moment on Ce is the spin alone, without the orbital moment, which opposes the spin and is usually larger."], "caution": "Some of these results are doubtful; see the notes after them.", "structure": {"cell": {"a": 4.253, "b": 14.464, "c": 11.062}, "sites": [["Rb", "4c", 0, 0.2578, 0.25], ["Ce", "4a", 0, 0, 0], ["Cd", "4c", 0, 0.539, 0.25], ["S", "4c", 0, 0.9367, 0.25], ["S", "8f", 0, 0.374, 0.5564]], "relaxed_in": "r²SCAN+rVV10", "before_relaxation": {"source": "a calculated one from the Open Quantum Materials Database", "space_group": "Cmcm", "cell": {"a": 4.276, "b": 14.952, "c": 11.203}, "sites": [["Rb", "4c", 0, 0.2562, 0.25], ["Ce", "4a", 0, 0, 0], ["Cd", "4c", 0, 0.5373, 0.25], ["S", "4c", 0, 0.9351, 0.25], ["S", "8f", 0, 0.3761, 0.5584]]}}, "values": {"formation_energy_eV_per_atom": -1.652, "energy_above_hull_meV_per_atom": 29, "cohesive_energy_eV_per_atom": 4.27, "band_gap_eV": 1.07, "gap_is_direct": true, "least_direct_gap_eV": 1.07, "density_g_per_cm3": 4.24, "volume_Å3_per_atom": 28.35, "magnetic_order": "antiferromagnetic", "kind_of_order_is_decided_in_this_method": true, "net_moment_μB_per_formula_unit": 0.0, "dimensions_of_bonding": 3, "is_polar": false, "nearest_neighbours_Å": {"Cd–S": 2.48, "Ce–S": 2.87, "Rb–S": 3.35}, "neighbours": {"Rb": "8 S (2 at 3.35, 4 at 3.57 and 2 at 3.78 Å)", "Ce": "6 S (4 at 2.87 and 2 at 2.91 Å) and 4 Cd at 3.53 Å [CeS₆ octahedron, angles 84 to 96°]", "Cd": "4 S (2 at 2.48 and 2 at 2.59 Å) and 4 Ce at 3.53 Å [CdS₄ tetrahedron, angles 107 to 119°]", "S1": "2 Cd at 2.59 Å (110° apart), 2 Ce at 2.91 Å and 2 Rb at 3.35 Å", "S2": "1 Cd at 2.48 Å, 2 Ce at 2.87 Å and 3 Rb (2 at 3.57 and 1 at 3.78 Å)"}, "shortest_distances_of_other_pairs_Å": {"Rb–Cd": 3.81}, "lowest_mixture_of_other_formulas": [{"formula": "RbCeS2", "space_group": "R-3m", "share_of_atoms": 0.667, "formation_energy_eV_per_atom": -2.128, "structure_is_from": "the Materials Project"}, {"formula": "CdS", "space_group": "P6_3mc", "share_of_atoms": 0.333, "formation_energy_eV_per_atom": -0.786, "structure_is_from": "the Materials Project"}], "energy_above_that_mixture_meV_per_atom": 29}, "notes_on_the_results": {"notes": ["The lowest orders that were compared lie within 1 meV per magnetic atom of each other, so in this method the crystal would order only below about 10 K, if at all, unless other pairs of spins couple more strongly.", "Through its 6 S, Ce shares edges with 2 Ce and 4 Cd, and corners with 2 Ce (Ce–S–Ce 143°). Through its 4 S, Cd shares edges with 4 Ce, and corners with 2 Cd (Cd–S–Cd 110°). That count leaves out Rb.", "Beside the open 4f shell of trivalent Ce, the gap in r²SCAN+rVV10 usually opens at the 4f levels, and one of this size was typically a third of HSE06's in our tests."]}, "run_times": {"relaxation_and_ground_state": ["The learned potential PET-MAD, first guess at the structure, which DFT may not use (12 atoms): 8 s on 4 vCPUs (AMD EPYC).", "r²SCAN+rVV10 single point (12 atoms, 24 k-points, spin-polarised): 2.1 min on 4 vCPUs (Intel Xeon).", "r²SCAN+rVV10 single point, 11 runs (spin-polarised): from 18 s (12 atoms, 80 k-points, light settings) to 97 s (12 atoms, 144 k-points) on 16 vCPUs, summing to 8.2 min.", "r²SCAN+rVV10 relaxation (12 atoms, 81 k-points, spin-polarised, 6 steps): 65 s on 16 vCPUs (AMD EPYC).", "r²SCAN+rVV10 single point (12 atoms, 81 k-points, light settings): 9 s on 4 vCPUs (AMD EPYC).", "r²SCAN+rVV10 single point, 4 runs (24 atoms, spin-polarised): from 24 s (40 k-points, light settings) to 43 s (72 k-points) on 16 vCPUs, summing to 2.3 min.", "r²SCAN+rVV10 single point with band energies, 2 runs (24 atoms, 72 k-points, spin-polarised): 51 s (bands at 45 k-points) and 2.1 min (bands at 68 k-points) on 16 vCPUs.", "Together these used 4.0 vCPU-hours."]}}